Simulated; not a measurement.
{"formula": "Ta5Nb4Pt", "space_group": "P4/mmm", "property": "electric field gradients and quadrupole couplings", "method": {"name": "r²SCAN", "program": "dft", "known_error": "These runs use's own PAW data, which differ from the ground state's."}, "notes": ["The gradients are for atoms at rest. Vzz is the tensor's principal value of largest size. A coupling is the size of eQVzz/h, for the isotope's tabulated quadrupole moment Q (Stone, IAEA, INDC(NDS)-0833, 2021). A site's number counts its element's sites in the structure's order.", "Spin–orbit coupling is left out, which can move the gradients at and beside Ta and Pt. In our tests it moved some heavy elements' by next to nothing, and Bi's in Bi₂Se₃ by over half.", "We haven't compared a gradient at Pt with measurement, so the known error doesn't cover it."], "values": {"sites": {"Ta1": {"Vzz_1e21_V_per_m2": 0.82, "asymmetry": 0.0, "isotope": "181Ta", "quadrupole_coupling_size_MHz": 63.1, "highest_NQR_line_MHz": 13.5}, "Ta2": {"Vzz_1e21_V_per_m2": -1.28, "asymmetry": 0.0, "isotope": "181Ta", "quadrupole_coupling_size_MHz": 98.2, "highest_NQR_line_MHz": 21.0}, "Ta3": {"Vzz_1e21_V_per_m2": 6.21, "asymmetry": 0.0, "isotope": "181Ta", "quadrupole_coupling_size_MHz": 476, "highest_NQR_line_MHz": 102}, "Nb1": {"Vzz_1e21_V_per_m2": -0.44, "asymmetry": 0.0, "isotope": "93Nb", "quadrupole_coupling_size_MHz": 3.42, "highest_NQR_line_MHz": 0.571}, "Nb2": {"Vzz_1e21_V_per_m2": 4.86, "asymmetry": 0.0, "isotope": "93Nb", "quadrupole_coupling_size_MHz": 37.6, "highest_NQR_line_MHz": 6.27}, "Pt": {"Vzz_1e21_V_per_m2": -25.3, "asymmetry": 0.0, "Vzz_axis": "along c (towards a neighbouring Nb)"}}}, "structure": {"cell": {"a": 3.307, "c": 16.192}, "sites": [["Ta", "1a", 0, 0, 0], ["Ta", "2g", 0, 0, 0.2053], ["Ta", "2g", 0, 0, 0.4025], ["Nb", "2h", 0.5, 0.5, 0.1013], ["Nb", "2h", 0.5, 0.5, 0.3051], ["Pt", "1d", 0.5, 0.5, 0.5]], "relaxed_in": "r²SCAN", "starting_structure": "a calculated one from the Alexandria database"}, "ground_state": {"method": "r²SCAN", "program": "dft", "energy_above_hull_meV_per_atom": 64, "magnetic_order": "none"}, "notes_on_the_results": {"notes": ["By Löwdin's projections in the DFT code, Pt's d orbitals hold 8.83 electrons, and dxy + dx²−y² − (dxz + dyz)/2 − dz² is +0.06, with z along the axis of Vzz. These counts move charge from anions to cations, so they compare only between sites with like neighbours, and to about 0.03 electron. A positive imbalance makes Vzz more positive, but uneven p orbitals, which aren't counted, often outweigh it.", "The gradient at Pt is what is left of large parts that cancel.", "At Ta1, Ta2, Ta3, Nb1 and Nb2, a coarser mesh of k-points may change the gradient by up to a quarter, or by 0.04 × 10²¹ V/m² where it is small."]}, "run_times": {"this_property": ["r²SCAN single point with electric field gradients (10 atoms, 2,352 k-points): 2.7 min on 4 vCPUs (Intel Xeon).", "r²SCAN single point with electric field gradients on a coarser k-mesh as a check (10 atoms, 1,024 k-points): 2.2 min on 4 vCPUs (Intel Xeon).", "r²SCAN single point (10 atoms, 484 k-points): 27 s on 4 vCPUs (AMD EPYC).", "Together these used 22 vCPU-minutes."]}}